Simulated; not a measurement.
{"material": "amorphous C₆₀Si₃₁H₉ at 2.423 g/cm³", "nominal_atomic_percent": {"C": 60.0, "H": 9.0, "Si": 31.0}, "how_its_cells_were_made": "Learned potentials (NEPs) cooled 6 melts of about 110 atoms (starting temperature 3800 to 4000 K) at 8.2 to 35 K/ps, at the stated density. Of several coolings of each, the amorphous one of lowest energy was annealed by the learned potential PET-MAD. The amorphous ones were 4 from NEP89 and 2 from the NEP fitted to PBEsol. VASP, in r²SCAN+rVV10 without spin, then relaxed each glass's atoms at 0 K. Springs hindered gas molecules from forming while it was hot. The density is an input. So fast a quench leaves far more dangling bonds than a real film has, and the composition may really crystallise or unmix.", "cell": "Number 3 of 6. One cell's values scatter about the glass's.", "atoms_in_the_cell": {"C": 66, "H": 10, "Si": 34}, "structure": {"method": "A learned potential's quench, last relaxed in r²SCAN+rVV10 by our DFT code.", "cubic_cell_side_angstrom": 10.64, "positions_angstrom": {"C": [[8.01, 0.3, 4.9], [6.32, 5.58, 5.94], [8.43, 7.88, 8.46], [4.45, 1.34, 3.72], [2.41, 8.46, 1.37], [7.48, 10.37, 6.02], [3.79, 10.23, 7.93], [9.45, 9.01, 4.49], [0.1, 3.26, 1.96], [9.72, 3.42, 9.0], [9.7, 7.44, 6.39], [7.56, 1.64, 4.77], [8.01, 9.18, 6.49], [4.33, 0.04, 4.61], [7.18, 6.67, 3.28], [10.34, 6.37, 9.81], [9.32, 0.41, 2.92], [8.35, 3.59, 1.08], [4.88, 8.08, 9.91], [4.47, 0.19, 0.61], [6.9, 6.7, 1.87], [2.3, 4.08, 4.47], [8.32, 7.78, 9.86], [3.73, 5.08, 8.94], [8.94, 10.28, 4.07], [10.24, 3.47, 7.71], [9.32, 2.56, 1.52], [1.99, 0.87, 2.01], [1.07, 0.59, 7.57], [5.9, 6.83, 5.44], [3.65, 7.27, 4.01], [2.62, 5.18, 1.8], [9.3, 7.04, 10.53], [9.69, 8.44, 1.83], [7.86, 4.6, 1.92], [7.08, 5.49, 1.19], [6.86, 4.96, 10.45], [6.16, 7.15, 4.09], [5.41, 4.78, 6.57], [4.95, 7.65, 3.39], [2.29, 2.98, 10.41], [6.48, 0.35, 8.16], [3.74, 2.17, 6.46], [1.12, 3.75, 7.62], [6.0, 2.73, 8.6], [8.35, 3.35, 9.25], [0.84, 5.69, 10.47], [9.46, 7.22, 7.74], [6.94, 2.09, 6.09], [5.21, 8.27, 2.16], [10.37, 6.46, 8.46], [9.57, 7.21, 1.31], [6.34, 7.91, 1.43], [6.63, 0.66, 6.76], [5.92, 1.26, 9.09], [6.62, 9.56, 8.49], [7.66, 8.81, 7.78], [7.97, 2.82, 6.97], [7.46, 3.01, 8.26], [7.85, 3.82, 10.47], [10.07, 6.22, 2.34], [9.05, 8.52, 5.76], [9.28, 3.3, 6.64], [2.63, 1.86, 9.41], [7.89, 2.3, 3.62], [8.79, 1.7, 2.69]], "H": [[0.57, 6.05, 7.92], [10.34, 3.7, 9.84], [4.75, 4.79, 3.48], [1.6, 8.47, 7.59], [5.47, 1.74, 3.75], [4.98, 9.88, 4.25], [7.11, 5.68, 9.67], [7.44, 3.26, 3.41], [0.1, 0.61, 7.07], [7.28, 5.17, 5.63]], "Si": [[2.18, 8.27, 3.29], [5.19, 4.06, 9.83], [4.06, 0.7, 9.48], [2.14, 9.78, 7.12], [2.24, 6.72, 0.68], [1.13, 2.13, 0.96], [5.38, 3.01, 6.8], [3.62, 3.6, 0.97], [4.14, 9.01, 0.86], [4.57, 0.47, 6.43], [3.82, 6.69, 9.77], [4.89, 8.78, 8.13], [0.63, 3.26, 3.82], [1.08, 0.62, 9.48], [0.21, 6.35, 5.41], [1.45, 10.02, 0.93], [3.36, 5.34, 3.52], [1.31, 1.05, 3.82], [0.63, 4.99, 1.57], [3.14, 2.39, 4.68], [8.61, 5.46, 3.35], [10.54, 7.79, 3.45], [9.65, 1.2, 10.58], [9.67, 4.29, 5.07], [3.79, 1.34, 1.95], [1.9, 4.45, 9.35], [2.5, 10.01, 4.77], [4.28, 7.49, 6.02], [6.75, 8.74, 10.38], [1.8, 4.84, 6.16], [6.42, 0.52, 0.29], [2.19, 2.14, 7.6], [3.81, 5.51, 7.09], [9.87, 10.14, 1.43]]}}, "density": {"method": "It's an input.", "g_per_cm3": 2.42}, "pressure": {"method": "The static pressure at that density, in r²SCAN+rVV10 by our DFT code.", "known_error": "It was within 1.5 GPa of VASP's in 19 films. It depends on the quench, and isn't a prediction of a deposited film's stress.", "gpa": 1.9}, "thermal_conductivity": {"method": "Calculated by the harmonic theory of Allen and Feldman, in r²SCAN+rVV10 without spin, by our plane-wave PAW DFT code. That relaxed the cell's atoms again at its volume, to 0.003 eV/Å, and found its force constants by perturbation theory, at 500 eV and the k-point (¼, ¼, ¼). They were interpolated to 4×4×4 wavevectors. The long-ranged forces of the Born charges are left out in this cell, where the filled and empty levels at that k-point, which may be a defect's, lie within 0.5 eV, and the levels there are smeared by 0.05 eV. A mode's diffusivity sums its couplings to the others by the heat flux, and we gave that sum's delta function a Gaussian's standard deviation of 1.9 meV, which is four spacings of the lower half of the modes. The modes have Bose–Einstein statistics, and the structure is frozen at every temperature. Anharmonicity, the long free paths of sound waves, any electrons' heat and a film's interfaces are left out.", "known_error": "It failed its check, and can read far too low. For 17 films of silicon nitride, silicon and carbon at room temperature, it gave a median 0.7 of the measured value, and 0.4 to 1.0 for eight in ten. It told them apart no better than one constant does. Hydrogenated silicon came out at a third of the measured value, and a bulk diamond-like carbon at under a tenth. Three carbon films read 0.8 to 1.5 at room temperature, and 0.4 to 0.9 at 100 K.", "cautions": ["Some of these results are doubtful; see the notes after them."], "at_300_k_w_per_m_k": 1.0, "along_x_y_and_z_at_300_k_w_per_m_k": [0.735, 0.98, 1.29], "by_temperature_w_per_m_k": {"100 K": 0.411, "150 K": 0.637, "200 K": 0.801, "250 K": 0.917, "300 K": 1.0, "400 K": 1.11, "500 K": 1.17, "600 K": 1.21}, "notes_on_the_results": {"cautions": ["In this cell, halving or doubling the Gaussian changes the value at 100 K by 11%."]}}, "run_times": ["r²SCAN+rVV10 relaxation, perturbation theory and Allen–Feldman sums in our DFT code (110 atoms): 576 s on 16 vCPUs (AMD EPYC)."]}